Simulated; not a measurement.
{"formula": "Mg5PdPt4", "space_group": "P4/mmm", "property": "plasma frequency and Fermi velocity", "method": {"name": "r²SCAN", "program": "The DFT code and BoltzTraP2 26.3.1", "known_error": "In our tests on 28 metals, its plasma frequencies missed the measured ones by 13% in the median and were mostly too high, most of all in the magnets Fe and FeSn, at 1.7 and 2.6 times the measured."}, "notes": ["BoltzTraP2 interpolated the bands from 867 irreducible k-points. The sums over the Fermi surface are at 300 K, without spin–orbit coupling. The plasma frequency is Drude's, unscreened. All electrons are taken to have one mean free path λ, which isn't calculated. Correlations that make electrons heavier are left out."], "structure": {"cell": {"a": 2.997, "c": 17.231}, "sites": [["Mg", "1a", 0, 0, 0], ["Mg", "2g", 0, 0, 0.2], ["Mg", "2g", 0, 0, 0.3993], ["Pd", "1d", 0.5, 0.5, 0.5], ["Pt", "2h", 0.5, 0.5, 0.1002], ["Pt", "2h", 0.5, 0.5, 0.3006]], "relaxed_in": "r²SCAN", "starting_structure": "a calculated one from the Alexandria database"}, "values": {"plasma_frequency_eV": 7.06, "rms_fermi_velocity_1e5_m_per_s": 12.3, "resistivity_times_mean_free_path_1e-16_ohm_m2": 12.5, "lowest_plasma_frequency_eV": 6.6, "highest_plasma_frequency_eV": 7.9, "resistivity_times_mean_free_path_along_best_axis_1e-16_ohm_m2": 10.3, "resistivity_times_mean_free_path_along_worst_axis_1e-16_ohm_m2": 13.9}, "ground_state": {"method": "r²SCAN", "program": "dft", "energy_above_hull_meV_per_atom": 4, "magnetic_order": "none"}, "notes_on_the_results": {"notes": ["The plasma frequency is 6.60 eV in the ab plane and 7.90 along c, with a root mean square of 7.06. On their own k-mesh, these sums have 0.19 states per eV and atom at the Fermi level.", "The resistivity times λ is 13.9 × 10⁻¹⁶ Ω m² in the ab plane and 10.3 along c, with a harmonic mean of 12.5."]}, "run_times": {"this_property": ["r²SCAN single point with band energies (10 atoms, 324 k-points, bands at 63 k-points): 18 s on 4 vCPUs (AMD EPYC).", "r²SCAN single point with band energies, 6 runs (10 atoms, 324 k-points): from 8 s (bands at 155 k-points) to 18 s (bands at 867 k-points) on 16 vCPUs (AMD EPYC), summing to 82 s.", "BoltzTraP2, band interpolation and Boltzmann transport, 4 runs (10 atoms, 12 bands): from 17 s (364 irreducible k-points) to 29 s (867 irreducible k-points) on 4 vCPUs (AMD EPYC), summing to 98 s.", "Together these used 30 vCPU-minutes."]}}